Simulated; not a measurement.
{"material": "amorphous Al₅₉Li₃₄Si₇ oxide", "family": "silicate glasses and oxynitrides", "design": {"base": "Al", "second": "Si", "second_percent": 7, "third": "Li", "third_percent": 34, "fourth": null, "fourth_percent": 0, "nitrogen": 0}, "nominal_atomic_percent": {"Al": 26.88, "Li": 15.49, "O": 54.44, "Si": 3.19}, "method": "The learned potential PET-MAD-S 1.6 cooled 6 melts of about 99 atoms (starting temperature 3400 to 3800 K) at 94 to 110 K/ps, with its pressure corrected to DFT's, to 45% of their starting temperature, and then to 300 K in a few ps. r²SCAN+rVV10 then relaxed each glass's atoms and volume at 0 K. Springs kept the hot anions from pairing. So fast a quench leaves more disorder than a real glass has, and the composition may really crystallise or unmix. VASP then calculated the cells in r²SCAN+rVV10 at one k-point, without spin. A cell counts as relaxed if no force is over 0.15 eV/Å. A learned potential proposes how the ions follow a strain or a field, and directions in which it slides are pinned. That can leave one cell's modulus a fifth too high. The moduli are Voigt's averages, an upper bound. Neighbours are counted within 1.32 times the cation's usual distance to its three nearest anions, and their means are over the cations. The mean bond length averages each kind of bond's median. The formation energy is from the elements' crystals and molecules, whose runs had their own cutoff and k-meshes, with no correction. The electrons' responses are plain r²SCAN's. The spectrum is of independent electrons on a finer mesh, with the empty bands raised by HSE06's shift. Tauc's line is fitted where α is 30,000 to 200,000 per cm, and no gap is given where it ends well below the cells' lowest transitions. The index is at 633 nm, from ε∞ in a finite field, with that spectrum's dispersion.", "check_against_measurements": {"summary": "Against measurements on dense films and bulk glasses of oxides and oxynitrides, this method's mean error, and its root-mean-square error in a change, were: density 1% low and 5% (45 cases); Young's modulus 18% low and 21% (29 cases); index 1% high and 3% (34 cases); dielectric constant κ 3% low and 37% (76 cases); Tauc gap 13% low and 23% (31 cases, and 1 with no value). Over amorphous materials of all sorts, they were 1% high and 2% for 50 bond lengths, and 1% high and 13% for 53 coordination numbers. No formation energy or thermal conductivity was compared.", "properties": {"density": {"bar": "met", "least_change_taken_as_resolved": "12%"}, "Young's modulus": {"bar": "missed, with an error in a change of 21% (23% among films), against a bar of 11% and 64% for predicting no change", "least_change_taken_as_resolved": "26%"}, "refractive index": {"bar": "missed, with an error in a change of 4.1% among films, against a bar of 3.5% and 19% for predicting no change", "least_change_taken_as_resolved": "7%"}, "dielectric constant κ": {"bar": "missed, with an error in a change of 37% (45% among films), against a bar of 15% and 90% for predicting no change", "least_change_taken_as_resolved": "45%"}, "Tauc gap": {"bar": "missed, with an error in a change of 23%, against a bar of 9% and 39% for predicting no change", "least_change_taken_as_resolved": "26%"}, "mean bond length": {"bar": "missed, with an error in a change of 2.7% among films, against a bar of 2% and 22% for predicting no change", "least_change_taken_as_resolved": "4%"}, "mean coordination number": {"bar": "missed, with an error in a change of 13% (15% among films), against a bar of 10% and 69% for predicting no change", "least_change_taken_as_resolved": "17%"}}}, "density_g_per_cm3": {"mean": 2.635, "standard_error": 0.023, "cells": 6}, "youngs_modulus_gpa": {"mean": 111.22, "standard_error": 3.41, "cells": 6}, "refractive_index": {"mean": 1.603, "standard_error": 0.004, "cells": 4}, "static_dielectric_constant": {"mean": 7.587, "standard_error": 0.173, "cells": 4}, "tauc_gap_ev": {"mean": 5.648, "standard_error": 0.103, "cells": 4}, "mean_coordination": {"mean": 4.089, "standard_error": 0.035, "cells": 6}, "mean_bond_length_angstrom": {"mean": 1.84, "standard_error": 0.003, "cells": 6}, "formation_energy_ev_per_atom": {"mean": -2.994, "standard_error": 0.004, "cells": 6}, "reuss_lower_bound_on_youngs_modulus_gpa": 104.834, "neighbours": {"Al": {"O": {"number": 4.181, "median_distance_angstrom": 1.773}}, "Li": {"O": {"number": 3.946, "median_distance_angstrom": 2.006}}, "O": {"Al": {"number": 2.065, "median_distance_angstrom": 1.773}, "Li": {"number": 1.12, "median_distance_angstrom": 2.006}, "Si": {"number": 0.235, "median_distance_angstrom": 1.626}}, "Si": {"O": {"number": 4.0, "median_distance_angstrom": 1.626}}}, "spectrum": {"note": "Near and below the gap it includes the defect states that so fast a quench leaves.", "photon_energy_ev": [4.6, 5.1, 5.6, 6.1, 6.6, 7.1, 7.6, 8.1, 8.6], "epsilon_2": [0.0, 0.002, 0.015, 0.066, 0.189, 0.331, 0.547, 0.777, 0.996]}, "notes_on_the_results": {"remarks": ["HSE06's highest filled and lowest empty levels at Γ, which may be a defect's, lie 5.21, 5.66, 5.87, 5.11 eV apart in the cells. It puts the six levels on each side of the gap 1.15 eV further apart, on average, than r²SCAN does.", "Tauc's line is fitted to the cells' mean r²SCAN spectrum of independent electrons, raised by that much, where α is 30,000 to 200,000 cm⁻¹. α first reaches 10,000 cm⁻¹ at 6.00 eV and 100,000 cm⁻¹ at 7.50 eV.", "The cells' own indices are 1.607, 1.590, 1.603, 1.610, and those cells' mean density is 2.617 g/cm³."]}, "run_times": ["melt and quench on the learned potential PET-MAD-S 1.6 (with VASP's single points, to correct its pressure), 6 runs (98 to 101 atoms): 4,199 to 7,770 s each on 4 vCPUs (AMD EPYC).", "r²SCAN+rVV10 relaxation in VASP, 6 runs (98 to 101 atoms): 172 to 438 s each on 16 vCPUs (AMD EPYC, Intel Xeon).", "r²SCAN response to a field in VASP, 4 runs (98 to 99 atoms): 347 to 918 s each on 16 vCPUs (AMD EPYC, Intel Xeon).", "r²SCAN+rVV10 force constants in VASP, 4 runs (98 to 99 atoms): 455 to 827 s each on 16 vCPUs (AMD EPYC).", "r²SCAN+rVV10 elastic constants in VASP, 6 runs (98 to 101 atoms): 739 to 872 s each on 16 vCPUs (AMD EPYC, Intel Xeon).", "HSE06 levels in VASP, 4 runs (98 to 99 atoms): 92 to 183 s each on 16 vCPUs (AMD EPYC, Intel Xeon).", "r²SCAN optical spectrum in VASP, 4 runs (98 to 99 atoms): 308 to 468 s each on 16 vCPUs (AMD EPYC, Intel Xeon)."]}